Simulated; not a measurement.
{"material": "amorphous Si₃N₄", "defect": "Fe in place of Si", "method": "These results are calculated by density functional theory, in the hybrid HSE06 unless a key names another functional. The film is modelled by 6 periodic cells, with no surface, which were chosen from 32 for a low energy, a wide gap and few dangling bonds. First learned NEP potentials quenched them from the melt at about 20 K/ps and a chosen density, with springs against gas molecules, and the learned PET-MAD-S 1.6 annealed those. r²SCAN then aged each by keeping whichever of over 100 local disturbances lowered it, and r²SCAN+rVV10 relaxed it to zero stress. Plain r²SCAN then relaxed its atoms once more. Each site is a random Si atom of a cell. The film only relaxes about the defect, and isn't melted or annealed with it, so an impurity that was there during growth may be bonded otherwise. Our plane-wave PAW DFT code relaxed each charge at fixed volume and spin, first in r²SCAN (500 eV) from distorted starts and from the neighbouring charges' structures, and then in HSE06 (450 eV) from the best of those, at Γ. Spin–orbit coupling and zero-point motion are left out. Charged cells have Kumagai and Oba's correction, and vertical levels that of Gake et al., both in our own code, with the film's dielectric constants from perturbation theory in r²SCAN, at Γ in one to three of its cells.", "known_error": "In our tests, mostly on vacancies, H and main-group guests in oxides and nitrides, a site's thermodynamic level in HSE06 moved by 0.05 eV in VASP at the same structures (root mean square), by 0.2 in a cell four times as large, and by 0.2 with 60% more starts, which moved a mean of six sites by 0.1. Most hardly moved, and a few by 1 eV or more. Those starts moved HSE06's vertical levels by 0.4 eV, and formation energies in both HSE06 and r²SCAN by 0.2, apart from two sites in Si₃N₄. Where we compared them, HSE06's gaps of such cells lay from about 1.5 eV under measured ones (SiO₂ and AlN) to about 1 over (Nb₂O₅), so whether a level near an edge is in a real film's gap isn't settled.", "check_against_measurements": "We found no measured level of an identified defect in an amorphous nitride. In HSE06, eleven vertical levels in amorphous oxides were 0.9 eV from measured absorption, photoemission and detrapping energies (root mean square), which misses our bar of 0.6, though an absorption also has the attraction that these leave out. The error in a change was 1.2 eV, against 2.1 for predicting none. HSE06's thermodynamic levels in two silicate glasses failed against redox potentials in melts: under 80% of pairs were in order, and changes were worse than predicting none. A melt compensates each charge and these cells don't, and the errors follow the defect's charge, by about 1 eV for each unit.", "definitions": "A level is the Fermi level at which two relaxed charges are equal in energy, whatever barrier lies between them. A vertical level keeps the atoms of its first charge, and has no attraction between electron and hole. Each method's edges are its own highest filled and lowest empty levels of the same cell with nothing added. They can be tail states, and they and the film's own traps can lie on the miscoordinated atoms that a fast quench leaves. U is the level at which a charge gains an electron less that at which it loses one. It is given only at sites where every carrier is on or beside the defect, and the spin on the Fe changes in both steps with no bond between anions made or broken, so its mean needn't be the difference of the mean levels. A carrier counts as spread if under about half of it lies in a sphere of 15 atoms' volume. So small a cell can't hold a shallow, hydrogen-like state. A state with no unpaired electron is spin-restricted. Each method has its own state of each charge, which is the lowest that it found, except that one with a spread carrier has to be 0.7 eV lower to count, and one with a carrier trapped elsewhere 0.5 eV. Charges that weren't tried can be lower, as the film itself can trap further carriers. A bond is any contact within 0.45 Å of the covalent radii's sum that no third atom bridges at over 80°. Formation energies have the Fermi level at the method's own valence edge, and exchange atoms with bcc Fe and Si. They leave out what the glass itself gained, where undoing the defect shows a gain. If the Fe held all the change, its formal valence would be the charge plus 4. An atom's spin or share is that in its Voronoi cell.", "charges_tried": ["+1", "0", "−1", "−2", "−3"], "site": "6 of 6", "place_angstrom": [9.79, 2.87, 1.7], "bonds_of_the_Si_that_was_there_in_r2scan": "N at 1.73, N at 1.75, N at 1.75, N at 1.79 Å", "the_host_cells_atoms_by_number_of_bonds_in_r2scan": {"N": {"2": 1, "3": 60, "4": 3}, "Si": {"4": 46, "5": 2}}, "structure_before_relaxing_made_from_the_r2scan_host": {"lattice_angstrom": [[10.866, -0.088, 0.295], [-0.088, 10.494, 0.04], [0.295, 0.04, 10.724]], "positions_angstrom": {"N1": [0.56, 8.47, 8.02], "N2": [6.77, 1.31, 4.65], "N3": [5.46, 4.02, 6.15], "N4": [11.08, 0.32, 6.67], "N5": [6.6, 5.44, 7.87], "N6": [0.58, 2.93, 6.94], "N7": [1.44, 10.17, 0.39], "N8": [7.88, 6.0, 10.3], "N9": [8.5, 2.17, 2.71], "N10": [9.16, 0.1, 4.57], "N11": [7.4, 5.54, 5.11], "N12": [8.8, 4.0, 6.97], "N13": [10.14, 1.67, 0.5], "N14": [2.56, 9.46, 6.2], "N15": [0.53, 8.18, 5.36], "N16": [10.78, 8.97, 2.85], "N17": [2.85, 3.93, 5.92], "N18": [7.27, 5.29, 2.46], "N19": [3.77, 9.6, 8.88], "N20": [6.74, 8.08, 8.52], "N21": [9.9, 2.83, 4.82], "N22": [2.49, 5.02, 10.79], "N23": [3.82, 8.86, 0.98], "N24": [2.73, 0.16, 2.77], "N25": [8.17, 10.1, 2.03], "N26": [4.64, 6.51, 2.17], "N27": [5.17, 9.72, 3.69], "N28": [9.37, 2.07, 8.68], "N29": [5.74, 4.02, 1.01], "N30": [5.74, 1.39, 2.04], "N31": [5.2, 10.49, 7.02], "N32": [3.22, 2.82, 1.86], "N33": [2.08, 2.42, 10.16], "N34": [2.97, 1.57, 7.5], "N35": [4.16, 4.04, 8.75], "N36": [0.48, 3.46, 2.01], "N37": [10.99, 0.88, 2.86], "N38": [0.36, 0.39, 8.91], "N39": [8.87, 3.8, 0.54], "N40": [10.94, 6.4, 10.22], "N41": [3.0, 8.14, 3.52], "N42": [2.31, 6.0, 8.01], "N43": [2.71, 6.46, 5.18], "N44": [4.73, 4.79, 3.91], "N45": [5.19, 7.09, 4.96], "N46": [8.89, 6.88, 6.83], "N47": [2.33, 7.55, 10.11], "N48": [9.02, 7.32, 1.6], "N49": [9.65, 6.61, 4.09], "N50": [7.03, 9.1, 5.88], "N51": [7.68, 1.71, 10.8], "N52": [6.64, 2.66, 8.36], "N53": [9.05, 9.47, 7.54], "N54": [0.88, 6.53, 1.98], "N55": [0.31, 5.39, 5.89], "N56": [9.08, 8.6, 9.98], "N57": [6.46, 8.27, 0.68], "N58": [6.57, 10.36, 9.38], "N59": [4.82, 1.87, 10.21], "N60": [4.96, 6.52, 9.99], "N61": [7.26, 7.85, 3.43], "N62": [4.25, 1.96, 4.33], "N63": [1.7, 2.18, 4.42], "N64": [8.2, 1.24, 6.52], "Si65": [0.89, 9.34, 6.56], "Si66": [2.95, 9.13, 10.43], "Si67": [10.32, 6.74, 5.67], "Si68": [1.88, 3.47, 0.88], "Si69": [6.73, 0.32, 6.06], "Si70": [2.07, 5.41, 6.33], "Si71": [3.76, 9.37, 2.68], "Si72": [5.75, 5.49, 5.22], "Si73": [10.85, 1.45, 8.01], "Si74": [4.27, 3.53, 5.05], "Si75": [6.41, 1.53, 9.67], "Si76": [5.62, 3.99, 7.84], "Si77": [1.17, 6.35, 0.41], "Si78": [3.48, 2.45, 9.13], "Si79": [1.11, 10.22, 2.11], "Si80": [9.62, 10.22, 3.07], "Si81": [3.46, 5.54, 9.41], "Si82": [9.39, 6.96, 10.65], "Si83": [1.24, 7.14, 8.8], "Si84": [5.44, 9.52, 8.44], "Si85": [6.53, 6.42, 9.26], "Si86": [8.01, 6.3, 3.68], "Si87": [8.48, 1.75, 4.43], "Si88": [5.54, 5.07, 2.37], "Si89": [2.92, 1.78, 3.28], "Si90": [7.44, 4.7, 0.83], "Si91": [7.69, 8.43, 1.91], "Si92": [6.12, 8.46, 4.52], "Si93": [4.84, 7.47, 0.77], "Si94": [11.19, 2.34, 3.77], "Si95": [7.95, 5.44, 6.74], "Si96": [9.18, 2.37, 10.31], "Si97": [10.43, 7.3, 2.68], "Si98": [4.79, 2.54, 1.08], "Si99": [10.35, 3.78, 6.24], "Si100": [3.87, 6.66, 3.83], "Si101": [8.17, 2.56, 7.61], "Si102": [7.41, 8.99, 9.97], "Si103": [7.93, 8.29, 7.11], "Si104": [7.45, 1.14, 1.7], "Si105": [10.16, 9.35, 8.9], "Si106": [2.25, 8.09, 5.03], "Si107": [3.48, 10.44, 7.3], "Si108": [5.49, 0.96, 3.66], "Si109": [2.04, 2.47, 6.17], "Si110": [0.99, 1.05, 10.33], "Si111": [9.46, 0.06, 6.2], "Fe112": [9.79, 2.87, 1.7]}}, "gap_in_hse06_ev": 3.91, "gap_in_r2scan_ev": 3.02, "levels": [{"charges": "+1/0", "above_valence_edge_in_hse06_ev": -0.01, "below_conduction_edge_in_hse06_ev": 3.92, "above_valence_edge_in_r2scan_ev": -0.39, "notes_on_hse06": ["Here it lies below the valence edge, so charge +1 is at best metastable.", "Here a carrier lies mainly on the film's atoms beyond the defect's first neighbours at charge +1, in a trap that the film has anyway or that the defect made."]}, {"charges": "0/−1", "above_valence_edge_in_hse06_ev": 0.65, "below_conduction_edge_in_hse06_ev": 3.27, "above_valence_edge_in_r2scan_ev": 0.57}, {"charges": "−1/−2", "above_valence_edge_in_hse06_ev": 2.7, "below_conduction_edge_in_hse06_ev": 1.22, "above_valence_edge_in_r2scan_ev": 2.29}, {"charges": "−2/−3", "above_valence_edge_in_hse06_ev": 3.55, "below_conduction_edge_in_hse06_ev": 0.36, "above_valence_edge_in_r2scan_ev": 2.83, "notes_on_hse06": ["Here a carrier lies mainly on the film's atoms beyond the defect's first neighbours at charge −3, in a trap that the film has anyway or that the defect made."]}], "vertical_levels": [{"from_charge": "0", "to_charge": "−1", "above_valence_edge_in_hse06_ev": 1.37, "below_conduction_edge_in_hse06_ev": 2.54}, {"from_charge": "−1", "to_charge": "−2", "above_valence_edge_in_hse06_ev": 3.32, "below_conduction_edge_in_hse06_ev": 0.59}, {"from_charge": "−2", "to_charge": "−1", "above_valence_edge_in_hse06_ev": 2.03, "below_conduction_edge_in_hse06_ev": 1.89}], "u_by_charge_in_hse06_ev": {"−1": 2.05}, "states_in_hse06": [{"charge": "+1", "unpaired_electrons": 3, "carriers": "some trapped elsewhere in the film", "formation_energy_in_r2scan_ev": 3.96, "correction_included_in_hse06_ev": 0.51, "bonds_of_the_added_Fe": "N at 1.86, N at 1.87, N at 1.87, N at 1.95 Å", "atoms_with_most_spin": [{"atom": "Fe112", "spin": 3.63}, {"atom": "N54", "spin": -0.76, "from_the_added_atom_angstrom": 4.0, "bonds": "Si at 1.68, Si at 1.70 Å"}, {"atom": "N9", "spin": 0.17, "from_the_added_atom_angstrom": 1.9, "bonds": "Si at 1.73, Si at 1.74, Fe at 1.95 Å"}, {"atom": "N39", "spin": 0.11, "from_the_added_atom_angstrom": 1.9, "bonds": "Si at 1.70, Si at 1.72, Fe at 1.87 Å"}], "trapped_pairs": [{"what": "a pair of holes", "mainly_on": [{"atom": "N54", "share": 0.46, "from_the_added_atom_angstrom": 4.0, "bonds": "Si at 1.68, Si at 1.70 Å"}, {"atom": "N36", "share": 0.13, "from_the_added_atom_angstrom": 1.9, "bonds": "Si at 1.76, Si at 1.81, Fe at 1.87 Å"}]}], "other_minima": [{"uncorrected_energy_over_this_in_hse06_ev": 0.01, "unpaired_electrons": 5}, {"uncorrected_energy_over_this_in_hse06_ev": 0.14, "unpaired_electrons": 1}, {"uncorrected_energy_over_this_in_hse06_ev": 0.15, "unpaired_electrons": 3}], "unpaired_electrons_tried_in_either_method": [1, 3, 5], "starts": {"HSE06": 10, "r²SCAN": 17}, "largest_force_ev_per_angstrom": 0.04, "relaxed_positions_of_atoms_that_moved_over_0.15_angstrom": {"N36": [0.65, 3.51, 2.04], "N39": [8.78, 3.87, 0.4], "Fe112": [9.78, 3.05, 1.76]}}, {"charge": "0", "unpaired_electrons": 4, "carriers": "on or beside the defect", "lowest_of_the_charges_tried_at_fermi_levels": "below 0.65 eV", "formation_energy_in_r2scan_ev": 3.56, "bonds_of_the_added_Fe": "N at 1.84, N at 1.86, N at 1.88, N at 1.97 Å", "atoms_with_most_spin": [{"atom": "Fe112", "spin": 3.65}, {"atom": "N9", "spin": 0.17, "from_the_added_atom_angstrom": 2.0, "bonds": "Si at 1.72, Si at 1.73, Fe at 1.97 Å"}, {"atom": "N39", "spin": 0.12, "from_the_added_atom_angstrom": 1.9, "bonds": "Si at 1.69, Si at 1.72, Fe at 1.88 Å"}], "other_minima": [{"uncorrected_energy_over_this_in_hse06_ev": -0.08, "unpaired_electrons": 6, "carriers": "some trapped elsewhere in the film"}, {"uncorrected_energy_over_this_in_hse06_ev": 0.14, "unpaired_electrons": 2}, {"uncorrected_energy_over_this_in_hse06_ev": 0.22, "unpaired_electrons": 4}, {"uncorrected_energy_over_this_in_hse06_ev": 0.46, "unpaired_electrons": 2, "carriers": "some trapped elsewhere in the film"}], "unpaired_electrons_tried_in_either_method": [0, 2, 4, 6], "starts": {"HSE06": 5, "r²SCAN": 13}, "largest_force_ev_per_angstrom": 0.031, "relaxed_positions_of_atoms_that_moved_over_0.15_angstrom": {"N36": [0.67, 3.43, 2.04], "N39": [8.78, 3.88, 0.4], "Fe112": [9.8, 3.08, 1.76]}}, {"charge": "−1", "unpaired_electrons": 5, "carriers": "on or beside the defect", "lowest_of_the_charges_tried_at_fermi_levels": "above 0.65 eV and below 2.70 eV", "formation_energy_in_r2scan_ev": 4.14, "correction_included_in_hse06_ev": 0.16, "bonds_of_the_added_Fe": "N at 1.93, N at 1.93, N at 1.96, N at 1.97 Å", "atoms_with_most_spin": [{"atom": "Fe112", "spin": 4.06}, {"atom": "N13", "spin": 0.21, "from_the_added_atom_angstrom": 2.0, "bonds": "Si at 1.67, Si at 1.68, Fe at 1.97 Å"}, {"atom": "N39", "spin": 0.18, "from_the_added_atom_angstrom": 1.9, "bonds": "Si at 1.67, Si at 1.71, Fe at 1.93 Å"}, {"atom": "N36", "spin": 0.15, "from_the_added_atom_angstrom": 1.9, "bonds": "Si at 1.72, Si at 1.75, Fe at 1.93 Å"}], "other_minima": [{"uncorrected_energy_over_this_in_hse06_ev": 0.51, "unpaired_electrons": 3}], "unpaired_electrons_tried_in_either_method": [1, 3, 5], "starts": {"HSE06": 2, "r²SCAN": 17}, "largest_force_ev_per_angstrom": 0.012, "relaxed_positions_of_atoms_that_moved_over_0.15_angstrom": {"N9": [8.35, 2.13, 2.78], "N36": [0.73, 3.49, 2.11], "N39": [8.79, 3.88, 0.37], "Fe112": [9.78, 3.09, 1.83]}}, {"charge": "−2", "unpaired_electrons": 4, "carriers": "on or beside the defect", "lowest_of_the_charges_tried_at_fermi_levels": "above 2.70 eV and below 3.55 eV", "formation_energy_in_r2scan_ev": 6.42, "correction_included_in_hse06_ev": 0.76, "bonds_of_the_added_Fe": "N at 1.96, N at 2.02, N at 2.03, N at 2.03 Å", "atoms_with_most_spin": [{"atom": "Fe112", "spin": 3.56}], "unpaired_electrons_tried_in_either_method": [0, 2, 4], "starts": {"HSE06": 1, "r²SCAN": 14}, "largest_force_ev_per_angstrom": 0.022, "relaxed_positions_of_atoms_that_moved_over_0.15_angstrom": {"N9": [8.34, 2.11, 2.79], "N36": [0.81, 3.52, 2.13], "N39": [8.77, 3.88, 0.32], "Fe112": [9.85, 3.07, 1.84]}}, {"charge": "−3", "unpaired_electrons": 3, "carriers": "some trapped elsewhere in the film", "lowest_of_the_charges_tried_at_fermi_levels": "above 3.55 eV", "formation_energy_in_r2scan_ev": 9.26, "correction_included_in_hse06_ev": 1.58, "bonds_of_the_added_Fe": "N at 1.96, N at 2.01, N at 2.01, N at 2.02 Å", "atoms_with_most_spin": [{"atom": "Fe112", "spin": 3.55}, {"atom": "Si84", "spin": -0.56, "from_the_added_atom_angstrom": 7.6, "bonds": "N at 1.75, N at 1.77, N at 1.78 Å"}, {"atom": "N20", "spin": -0.13, "from_the_added_atom_angstrom": 7.0, "bonds": "Si at 1.71, Si at 1.73, Si at 1.75 Å"}, {"atom": "N19", "spin": -0.11, "from_the_added_atom_angstrom": 6.7, "bonds": "Si at 1.77, Si at 1.77, Si at 1.77 Å"}], "other_minima": [{"uncorrected_energy_over_this_in_hse06_ev": 0.0, "unpaired_electrons": 5}], "unpaired_electrons_tried_in_either_method": [1, 3, 5], "starts": {"HSE06": 4, "r²SCAN": 17}, "largest_force_ev_per_angstrom": 0.016, "relaxed_positions_of_atoms_that_moved_over_0.15_angstrom": {"N9": [8.31, 2.08, 2.79], "N19": [3.57, 9.85, 8.94], "N20": [7.05, 7.9, 8.57], "N36": [0.79, 3.52, 2.11], "N39": [8.74, 3.79, 0.34], "Si84": [5.22, 9.46, 8.42], "Fe112": [9.84, 2.99, 1.83]}}]}